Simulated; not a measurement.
{"property": "XPS core-level shifts at a defect", "host": "monoclinic HfO₂", "formula": "HfO2", "space_group": "P2_1/c", "defect": "an interstitial C", "symbol": "C_i(+2)", "charge": 2, "series": ["Core-level shifts of C in monoclinic HfO₂", "Core-level shifts of the host's atoms around an interstitial guest in monoclinic HfO₂"], "method": "Every value is calculated by DFT, and not measured, in the plane-wave PAW program VASP 6.6.1. The cell has 144 sites, on a lattice from r²SCAN in our DFT code, with one mean-value k-point, a cutoff of 410 eV and the PAW files C, Hf_sv_GW and O. The start is the lowest state of this charge in an earlier search of many sites, shapes and spins, in r²SCAN and HSE06. Its relaxation is in the meta-GGA r²SCAN, as a closed shell. That state's bonds, charges and core levels are used to choose at most three atoms, within 5.5 Å of the defect. On that structure, r²SCAN, the screened hybrid HSE06 and the GGA PBEsol give each one's binding energy as the difference of two total energies (ΔSCF), without and with a whole core hole. Its electron leaves the cell, the valence electrons relax, and the atoms and the other core electrons are held. The hole has no spin, and there is no spin–orbit coupling. Such an energy holds a constant of the PAW file, so only its shift is given, from a reference in the same supercell. Our own code aligns each cell with the perfect one by its far atoms' core levels, and takes out the potential of a charged defect's images, as Kumagai and Oba's point charges (Phys. Rev. B 89, 195205) in the crystal's calculated static permittivity. Bader charges are from critic2, with the smooth valence density summed in the whole density's basins, so they can differ from all-electron ones. The warm-ups start from neutral atoms' density, which in a charged cell draws a harmless warning from VASP's mixer (BRMIX).", "definitions": "A positive shift is to a higher binding energy. It's that between two peaks of one sample, with one Fermi level, in the limit of few defects. A defect that moves the Fermi level also moves all the peaks together, which isn't counted. A charged defect's own potential is counted, with no screening by free carriers or by a nearby defect of the other sign. The initial-state part is from the Kohn–Sham core level in the ground state, and the screening part is the rest, which is negative where the electrons screen the hole better than at the reference. The final state is the one that an SCF with a closed shell reached, and there are no satellites, widths or intensities. Few atoms lie beside a dilute defect, so a shift doesn't show that its peak could be seen. A small v is a vacancy.", "lab_check": "This method missed its lab check, whose mark was a mean miss of 25%. On 36 shifts of a host's atom with one or two known bonds changed, r²SCAN's mean miss was 0.63 eV, or 56% of the measured shifts' mean size (59% in HSE06 and 52% in PBEsol). Of the 34 that were measured at 0.3 eV or more, it gave 33 the right sign and 1 almost no shift, but it gave the smaller shift of Si–H in silicon the wrong sign. All are lines of O, C, Si, Ge or As, so no metal's line was checked, and none was measured at a lone defect in a bulk crystal. They are of the same bond at a surface, at an interface or in a film, where its strain, screening and charge differ. Our shift was too large in 13 of the 14 where our defect was charged (mostly O–H), and too small in 15 of the 22 where it was neutral. On 6 shifts between two forms of a guest, mostly in heavily doped or implanted samples, r²SCAN's mean miss was 2.55 eV (89%), with every sign right. Most of that miss is from two shifts in SiO₂ between forms of opposite charge, which it made about 2.5 times too large.", "known_error": "In our tests in r²SCAN, a cell about twice as large moved 35 shifts at 16 charged defects by a mean 0.02 eV (1.5% of their mean size) and at most 0.08, and 12 shifts at 6 neutral ones by a mean 0.04 eV (6%) and at most 0.15, at a deep defect in silicon. A cutoff of 600 eV with harder PAW files for the light elements moved 20 shifts by a mean 0.01 eV (0.7%). Like atoms' core levels in the perfect cells differ by up to 0.04 eV, and mostly by under 0.01, so a shift of under 0.1 eV means little. Searching 47 defects again, with three times the random moves, found a state that was over 0.1 eV lower at 5 of their 154 stable charges (3%), all in oxides.", "notes": ["In our tests on a few gas molecules, this PAW file for Hf, with its frozen core, made Hf 4f shifts from the HfO₂ molecule's line about 0.3 eV (19%) larger than all-electron ΔSCF's in PySCF."], "lines": [{"line": "C 1s", "atom": "C1", "which": "the defect's own C", "neighbours_in_r²SCAN": "2 O at 1.32 to 1.34 Å and 2 Hf at 2.35 to 2.62 Å", "Bader_charge_in_r²SCAN_e": 1.16, "against": "the line of C_i(+4) in the same crystal", "note": "With the hole the lowest empty level lies only 0.10 eV in r²SCAN and 0.08 eV in PBEsol above the highest filled one, at this k-point, and the far atoms feel only part of the charge that they do of a hole in the perfect crystal (71% in PBEsol). So some charge may have fallen towards that hole, or another final state may lie close by, and this shift is less sure.", "shift_eV": {"r²SCAN": -3.51, "HSE06": -3.15, "PBEsol": -3.43}, "agreement_between_methods": "The three methods agree on the sign. They span 0.36 eV, or 11% of their mean size.", "parts_in_r²SCAN_eV": {"initial_state": -3.06, "screening": -0.45}, "alignment_and_images_included_in_r²SCAN_eV": -0.34, "reference_sites_in_r²SCAN": [{"neighbours": "4 O at 1.39 to 1.43 Å and 4 Hf at 2.61 to 2.81 Å", "Bader_charge_e": 2.1}]}, {"line": "O 1s", "atom": "O2", "which": "the O whose bonds the defect changes most, or one of several such, which is on or near a site of its own, 1.3 Å from the nearest part of the defect", "neighbours_in_r²SCAN": "1 C at 1.32 Å and 3 Hf at 2.25 to 2.49 Å", "Bader_charge_in_r²SCAN_e": -1.31, "against": "the line of O on the same kind of site in the perfect crystal", "shift_eV": {"r²SCAN": 3.59, "HSE06": 3.69, "PBEsol": 3.43}, "shift_from_the_mean_line_of_all_its_sites_eV": {"r²SCAN": 3.34, "HSE06": 3.43, "PBEsol": 3.2}, "agreement_between_methods": "The three methods agree on the sign. They span 0.26 eV, or 7% of their mean size.", "parts_in_r²SCAN_eV": {"initial_state": 3.22, "screening": 0.37}, "alignment_and_images_included_in_r²SCAN_eV": 0.43, "reference_sites_in_r²SCAN": [{"share": 0.5, "neighbours": "4 Hf at 2.14 to 2.25 Å", "Bader_charge_e": -1.35, "shift_from_the_mean_eV": 0.24}, {"is_this_atom's": true, "share": 0.5, "neighbours": "3 Hf at 2.04 to 2.14 Å", "Bader_charge_e": -1.29, "shift_from_the_mean_eV": -0.24}]}, {"line": "Hf 4f", "atom": "Hf8", "which": "the Hf whose bonds the defect changes most, or one of several such, which is on or near a site of its own, 2.6 Å from the nearest part of the defect", "neighbours_in_r²SCAN": "7 O at 2.02 to 2.25 Å and 1 C at 2.62 Å", "Bader_charge_in_r²SCAN_e": 2.61, "against": "the line of Hf in the perfect crystal", "shift_eV": {"r²SCAN": 0.8, "HSE06": 0.83, "PBEsol": 0.75}, "agreement_between_methods": "The three methods agree on the sign. They span 0.08 eV, or 10% of their mean size.", "parts_in_r²SCAN_eV": {"initial_state": 0.81, "screening": -0.01}, "alignment_and_images_included_in_r²SCAN_eV": 0.42, "reference_sites_in_r²SCAN": [{"neighbours": "7 O at 2.04 to 2.25 Å", "Bader_charge_e": 2.65}]}], "structure_in_r²SCAN": {"shape": "One C lies between the sites, with 2 O at 1.32 to 1.34 Å and 2 Hf at 2.35 to 2.62 Å.", "largest_force_eV_per_Å": 0.02, "triplet_above_the_closed_shell_at_this_structure_and_k_point_eV": 2.49, "nearest_and_most_shifted_atoms": {"columns": "atom, x, y and z (Å from the defect's middle), Bader charge (e), and initial-state shift (eV; C 1s, Hf 4f and O 1s) from its own site in the perfect crystal, or for one of the defect's own atoms from its reference", "rows": ["C1 0.000 0.000 0.000 +1.16 -3.06", "O2 0.297 -0.865 -0.947 -1.31 +3.22", "O3 0.663 1.141 -0.215 -1.31 +3.06", "Hf4 -1.229 -0.375 1.964 +2.63 +0.10", "O5 -2.029 1.159 0.617 -1.32 +0.32", "O6 0.448 0.759 2.365 -1.27 +0.39", "O7 -0.190 -2.090 1.427 -1.28 +0.20", "Hf8 2.362 0.015 -1.123 +2.61 +0.81", "O9 -1.477 1.154 -1.982 -1.35 +0.53", "O10 -2.442 -1.441 0.379 -1.35 +0.31", "Hf11 -0.937 -2.699 -0.509 +2.65 +0.59", "Hf12 -0.994 2.705 -0.591 +2.63 +0.59", "O13 2.719 -1.428 0.369 -1.35 +0.51", "O14 1.319 0.691 -2.816 -1.30 +0.67", "O15 -1.832 -1.530 -2.193 -1.35 +0.53", "Hf16 1.645 2.244 1.666 +2.65 +0.63", "Hf17 -0.445 -0.336 -3.263 +2.65 +0.69", "O18 3.120 1.111 0.553 -1.35 +0.74", "O19 3.145 -1.503 -2.247 -1.33 +0.72", "O20 3.719 1.191 -2.045 -1.33 +0.73"]}, "references": {"C_i(+4)": "One C lies between the sites, with 4 O at 1.39 to 1.43 Å and 4 Hf at 2.61 to 2.81 Å. Of the host's other atoms, these have drawn apart: Hf–O from 2.14 to 2.90 Å, O–Hf from 2.16 to 2.97 Å and Hf–O from 2.14 to 2.81 Å."}, "primitive_cell_Å": ["5.1136 0.0000 -0.0068", "0.0000 5.1816 0.0000", "-0.8647 0.0000 5.2237"], "supercell_matrix": [[-1, 2, -1], [1, 2, 1], [2, -1, -1]], "nearest_image_Å": 12.4}, "run_times": ["r²SCAN relaxation in VASP, with core levels and a triplet's single point, 2 runs (145 atoms): 564 to 836 s each on 16 vCPUs (AMD EPYC, Intel Xeon).", "r²SCAN relaxation of the perfect cell in VASP, with core levels and Bader charges (144 atoms): 341 s on 16 vCPUs (AMD EPYC).", "r²SCAN single point in VASP, and its Bader charges in critic2, 3 runs (144 to 145 atoms): 246 to 274 s each on 16 vCPUs (AMD EPYC).", "r²SCAN single points without a core hole and with each, in VASP, from a semilocal warm-up, 4 runs (144 to 145 atoms): 415 to 891 s each on 16 vCPUs (AMD EPYC, Intel Xeon).", "HSE06 single point without a core hole, in VASP, from a semilocal warm-up, 3 runs (144 to 145 atoms): 1,096 to 2,085 s each on 16 vCPUs (AMD EPYC, Intel Xeon).", "HSE06 single point with a core hole, in VASP, from a semilocal warm-up, 7 runs (144 to 145 atoms): 1,143 to 1,752 s each on 16 vCPUs (AMD EPYC, Intel Xeon).", "PBEsol single points without a core hole and with each, in VASP, from a semilocal warm-up, 4 runs (144 to 145 atoms): 272 to 549 s each on 16 vCPUs (AMD EPYC).", "PBEsol single point without a core hole, in VASP, from a semilocal warm-up (144 atoms): 222 s on 16 vCPUs (AMD EPYC)."]}